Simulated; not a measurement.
{"formula": "Ba6Sb2AsBr3", "space_group": "C2/m", "property": "Mössbauer parameters", "of": {"nucleus": "121Sb"}, "method": {"name": "r²SCAN+rVV10", "program": "dft", "known_error": "In our tests its isomer shifts missed 16 measured ones by 0.5 mm/s on average, and its quadrupole couplings missed 83 measured ones of various elements, three of them Sb's, by 10% in the median."}, "notes": ["The parameters are for atoms at rest. Velocities are for the γ ray of 37.13 keV. The coupling is eQVzz, for the ground level's tabulated quadrupole moment Q of −543 mb (Stone, IAEA, INDC(NDS)-0833, 2021).", "The isomer shift is against InSb, from the density at the nucleus by a straight line that is fitted to the measured shifts of 16 sites. In our tests that line put InSb itself at +0.47 mm/s, and not at zero. How well it ranks similar crystals hasn't been tested.", "Spin–orbit coupling is left out, which can move the gradients at and beside Sb. In our tests it moved some heavy elements' by next to nothing, and Bi's in Bi₂Se₃ by over half.", "The remaining notes are on the crystal's structure and ground state.", "Without spin–orbit coupling, a narrow gap in r²SCAN+rVV10 of a compound of Sb, Te, Hg or Tl can be too wide as well as too narrow."], "structure": {"cell": {"a": 8.526, "b": 14.767, "c": 8.222, "beta": 110.25}, "sites": [["Ba", "4i", 0.245, 0, 0.7716], ["Ba", "8j", 0.2377, 0.1607, 0.2308], ["Sb", "4g", 0, 0.3331, 0], ["As", "2a", 0, 0, 0], ["Br", "2d", 0, 0.5, 0.5], ["Br", "4h", 0, 0.1668, 0.5]], "relaxed_in": "r²SCAN+rVV10", "starting_structure": "a calculated one from the Alexandria database"}, "values": {"sites": {"Sb": {"isomer_shift_mm_per_s": 1.17, "quadrupole_coupling_mm_per_s": -2.4, "Vzz_1e21_V_per_m2": 5.47, "asymmetry": 0.02, "Vzz_axis": "at 59° to its shortest bond (to Ba)"}}}, "ground_state": {"method": "r²SCAN+rVV10", "program": "dft", "energy_above_hull_meV_per_atom": 23, "magnetic_order": "none"}, "notes_on_the_results": {"notes": ["By Löwdin's projections, Sb's valence shell holds 1.51 s and 4.05 p electrons, of which the p orbital along the axis of Vzz holds 1.36 electrons, and the two across it 1.34 each on average. These counts move charge from anions to cations, so they compare only between sites with like neighbours, and to about 0.03 electron. In our tests an imbalance of under 0.2 electron followed the gradient poorly. In a few test crystals an s electron was worth about −19 mm/s of shift, and a p electron +1."]}, "run_times": {"this_property": ["r²SCAN+rVV10 single point with electric field gradients (12 atoms, 100 k-points): 6 s on 16 vCPUs (AMD EPYC).", "r²SCAN+rVV10 single point (12 atoms, 100 k-points): 19 s on 16 vCPUs (Intel Xeon).", "Together these used 6.7 vCPU-minutes."]}}